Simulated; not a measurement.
{"formula": "Ga2S3", "space_group": "Cc", "property": "point defect", "of": {"defect": "interstitial S"}, "method": {"name": "HSE06 supercell at one k-point, with the atoms held where r²SCAN left them after a search in PBEsol, and corrected for its size", "program": "VASP 6.6.1, with our DFT code for the band gap and the permittivities, and pydefect 0.10.1 for the correction", "known_error": "This sort of defect wasn't checked systematically, but donors' levels deeper than 0.1 eV were 0.3 eV from measured ones on average, and anion vacancies' 0.5 eV."}, "notes": ["Charges from +2 to −2 were calculated, in a supercell of 50 atoms whose images lie 9.7 Å apart. There, at one mean-value k-point, away from Γ, VASP relaxed 20 defect structures with PBEsol, and then, with r²SCAN, the best at each charge that the defect held. A relaxation stops, often at its first step in the second functional, once it is predicted to gain under 4 meV more in the first or 8 meV in the second, and that gain is counted. One that runs out of steps may have up to 50 meV left. The size correction (after Kumagai and Oba) uses a static permittivity of 7.8 to 11.7 by axis.", "VASP then ran HSE06 on six of the defect's structures and on the perfect cell, with the atoms held. Those are the states that were stable in r²SCAN or might become so, and the hybrid hasn't tested any other charge. The valence-band top is the perfect cell's highest level, moved by r²SCAN's step from its k-point to the true top, and the gap of 2.9 eV is HSE06's by our DFT code.", "Only its likeliest places were calculated, so a lower one may have been missed. Only the nearest neighbours are listed, so longer bonds may be left out.", "The remaining notes are on the crystal's structure and ground state.", "The gap in r²SCAN is typically 20 to 30% too narrow, by our tests."], "caution": "Some of these results are doubtful; see the notes after them.", "values": {"host_band_gap_eV": 2.94, "stable_charges": [2, 0, -2], "further_charges_may_be_stable": true, "transition_levels": [{"charges": "+2/0", "above_valence_band_eV": 0.53, "below_conduction_band_eV": 2.41}, {"charges": "0/-2", "above_valence_band_eV": 2.33, "below_conduction_band_eV": 0.62}]}, "structure": {"cell": {"a": 11.254, "b": 6.459, "c": 7.059, "beta": 121.07}, "sites": [["Ga", "4a", 0, 0.0663, 0], ["Ga", "4a", 0.159, 0.4024, 0.4902], ["S", "4a", 0.0304, 0.4128, 0.1076], ["S", "4a", 0.202, 0.0894, 0.6343], ["S", "4a", 0.3631, 0.4129, 0.117]], "relaxed_in": "r²SCAN", "starting_structure": "a measured one from the Crystallography Open Database"}, "ground_state": {"method": "r²SCAN", "program": "our DFT code", "energy_above_hull_meV_per_atom": 0, "magnetic_order": "none"}, "notes_on_the_results": {"notes": ["As the Fermi level rises through the gap, the defect's charge goes from +2 to 0, then −2. (+2/0) lies 0.53 eV above the valence-band top and 2.41 eV below the conduction-band bottom. It takes more than one electron at once, but there the charge +1 lies 0.09 eV higher, so near that a negative U isn't shown. (0/−2) lies 2.33 eV above the valence-band top and 0.62 eV below the conduction-band bottom. It takes more than one electron at once (negative U), and there the charge −1 lies 0.57 eV higher.", "Counting from the valence-band top, the study from r²SCAN's energies, in the same gap, has (+2/+1) at 0.40 eV; (+1/0) at 0.57 eV; (0/−2) at 2.26 eV.", "At a charge of −2, it has 3 Ga at 2.31 to 2.42 Å, and one S atom has moved 1.5 Å away from it. At a charge of 0, it has 1 S at 2.09 Å and 1 Ga at 2.21 Å, and one S atom has moved 1.1 Å away from it. At a charge of +2, it has 2 S at 2.08 to 2.15 Å.", "At a charge of −2 at least one starting structure didn't settle, or rearranged the whole cell, and is left out.", "HSE06 often makes so wide a gap too narrow, by a few tenths of an eV or, in the widest, by over 2 eV, so levels may lie further from one edge or both than is given, and one just inside the true gap may be missed."]}, "run_times": {"this_property": ["Our DFT code, r²SCAN single point (10 atoms, 48 k-points): 10 s on 4 vCPUs (AMD EPYC).", "Our DFT code, HSE06 single point with band energies (10 atoms, 48 k-points, bands at 3 k-points): 65 s on 16 vCPUs (AMD EPYC).", "Our DFT code, r²SCAN single point with band energies (10 atoms, 100 k-points, bands at 4 k-points): 10 s on 4 vCPUs (AMD EPYC).", "Our DFT code, r²SCAN DFPT Γ-point phonons, permittivity and Born charges with their ground state (10 atoms, 72 k-points, further k-points of its own for the field's response): 42 s on 16 vCPUs (AMD EPYC).", "pydefect, finite-size charge corrections, 32 runs: 2 to 8 s each on 4 vCPUs, summing to 92 s.", "Its runs, timed or not, include those on the perfect crystal, and the semilocal search for the defect's structures."]}}